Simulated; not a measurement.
{"formula": "RbNaCaCl4", "space_group": "Imma", "property": "electric field gradients and quadrupole couplings", "method": {"name": "r²SCAN+rVV10", "program": "dft", "known_error": "In our tests on 74 crystals, 83 quadrupole couplings of various elements lay typically 10% from the measured ones, and within 25% four times in five, though small ones can be far off."}, "notes": ["The gradients are for atoms at rest. Vzz is the tensor's principal value of largest size. A coupling is the size of eQVzz/h, for the isotope's tabulated quadrupole moment Q (Stone, IAEA, INDC(NDS)-0833, 2021). A site's number counts its element's sites in the structure's order.", "The remaining notes are on the crystal's structure and ground state.", "The gap of a halide in r²SCAN+rVV10 is typically 25 to 35% too narrow, by our tests."], "caution": "Some of these results are doubtful; see the notes after them.", "values": {"sites": {"Rb": {"Vzz_1e21_V_per_m2": -5.76, "asymmetry": 0.11, "isotope": "87Rb", "quadrupole_coupling_size_MHz": 18.6, "highest_NQR_line_MHz": 9.32}, "Na": {"Vzz_1e21_V_per_m2": 1.04, "asymmetry": 0.36, "isotope": "23Na", "quadrupole_coupling_size_MHz": 2.61, "highest_NQR_line_MHz": 1.33}, "Ca": {"Vzz_1e21_V_per_m2": -1.93, "asymmetry": 0.08, "isotope": "43Ca", "quadrupole_coupling_size_MHz": 1.9, "highest_NQR_line_MHz": 0.408}, "Cl1": {"Vzz_1e21_V_per_m2": -3.11, "asymmetry": 0.09, "Vzz_axis": "at 72° to its shortest bond (to Ca)", "isotope": "35Cl", "quadrupole_coupling_size_MHz": 6.14, "highest_NQR_line_MHz": 3.07}, "Cl2": {"Vzz_1e21_V_per_m2": 2.96, "asymmetry": 0.87, "Vzz_axis": "at 26° to its shortest bond (to Ca)", "isotope": "35Cl", "quadrupole_coupling_size_MHz": 5.84, "highest_NQR_line_MHz": 3.27}}}, "structure": {"cell": {"a": 8.075, "b": 7.806, "c": 13.737}, "sites": [["Rb", "4e", 0, 0.25, 0.6081], ["Na", "4a", 0, 0, 0], ["Ca", "4c", 0.25, 0.25, 0.25], ["Cl", "8h", 0, 0.0147, 0.2253], ["Cl", "8i", 0.2357, 0.25, 0.0512]], "relaxed_in": "r²SCAN+rVV10", "starting_structure": "a calculated one from the Alexandria database"}, "ground_state": {"method": "r²SCAN+rVV10", "program": "dft", "energy_above_hull_meV_per_atom": 92, "magnetic_order": "none"}, "notes_on_the_results": {"notes": ["By Löwdin's projections, Cl1's p orbital along the axis of Vzz holds 1.90 electrons, and the two across it 1.87 each on average; Cl2's p orbital along the axis of Vzz holds 1.88 electrons, and the two across it 1.92 each on average. These counts move charge from anions to cations, so they compare only between sites with like neighbours, and to about 0.03 electron. In our tests an imbalance of under 0.2 electron followed the gradient poorly.", "Where the asymmetry is near 1, Vzz's sign and axis say little."]}, "run_times": {"this_property": ["r²SCAN+rVV10 single point with electric field gradients (14 atoms, 96 k-points): 24 s on 4 vCPUs (Intel Xeon).", "r²SCAN+rVV10 single point (14 atoms, 96 k-points): 39 s on 4 vCPUs (Intel Xeon).", "Together these used 4.2 vCPU-minutes."]}}